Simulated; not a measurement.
{"formula": "C16H12O5", "space_group": "P-1", "property": "spin–orbit splittings at the band edges", "method": {"name": "r²SCAN with spin–orbit coupling", "program": "dft", "known_error": "In our tests on 11 semiconductors with no atom heavier than tellurium, r²SCAN's split-off energies were typically 5% under the measured ones (in Carrier and Wei, arXiv:cond-mat/0403409), while its gaps are usually too narrow, and its spin splittings have had only one test against measurement (Sakano et al., arXiv:1205.3005)."}, "notes": ["The bands, and so the gap, were made self-consistent with spin–orbit coupling, with no atom moved.", "The crystal has an inversion, which with time reversal keeps every level twofold, so no band's spins are split.", "Coordinates of k are in the reciprocal axes of the conventional cell."], "caution": "The crystal's structure or ground state is in some doubt; see the notes after the results.", "structure": {"cell": {"a": 7.224, "b": 7.967, "c": 11.444, "alpha": 96.71, "beta": 93.18, "gamma": 117.13}, "sites": [["C", "2i", 0.0019, 0.2206, 0.4724], ["C", "2i", 0.1886, 0.1642, 0.2461], ["C", "2i", 0.1973, 0.1639, 0.1248], ["C", "2i", 0.2009, 0.3262, 0.3169], ["C", "2i", 0.223, 0.3216, 0.0745], ["C", "2i", 0.2237, 0.4851, 0.2661], ["C", "2i", 0.2435, 0.3112, 0.9462], ["C", "2i", 0.2358, 0.4871, 0.1436], ["C", "2i", 0.2622, 0.4742, 0.89], ["C", "2i", 0.2548, 0.6488, 0.0868], ["C", "2i", 0.275, 0.4665, 0.7687], ["C", "2i", 0.2722, 0.6371, 0.9577], ["C", "2i", 0.2997, 0.6202, 0.7141], ["C", "2i", 0.2996, 0.7923, 0.9023], ["C", "2i", 0.3128, 0.7835, 0.7815], ["C", "2i", 0.4403, 0.7835, 0.3796], ["H", "2i", 0.0735, 0.9229, 0.5795], ["H", "2i", 0.0955, 0.7089, 0.5374], ["H", "2i", 0.0273, 0.2116, 0.5653], ["H", "2i", 0.1891, 0.0405, 0.0695], ["H", "2i", 0.1899, 0.9234, 0.2435], ["H", "2i", 0.2664, 0.3382, 0.7194], ["H", "2i", 0.3105, 0.6123, 0.6195], ["H", "2i", 0.3105, 0.9201, 0.9531], ["H", "2i", 0.3338, 0.9059, 0.7407], ["H", "2i", 0.4252, 0.9086, 0.4159], ["H", "2i", 0.4679, 0.1841, 0.695], ["H", "2i", 0.5164, 0.7412, 0.4475], ["O", "2i", 0.1765, 0.0199, 0.2998], ["O", "2i", 0.204, 0.334, 0.4363], ["O", "2i", 0.251, 0.1744, 0.8892], ["O", "2i", 0.2314, 0.6348, 0.3402], ["O", "2i", 0.2536, 0.7929, 0.1395]], "relaxed_in": "r²SCAN+rVV10", "starting_structure": "a measured one from the Crystallography Open Database"}, "values": {"r²SCAN_gap_without_the_coupling_eV": 1.69, "r²SCAN_gap_with_the_coupling_eV": 1.69, "valence_top_at": "zone-boundary point k = (0, 0, 0.5)", "conduction_bottom_at": "zone-boundary point k = (0, 0, 0.5)", "valence_spin_splitting_meV": 0, "valence_spin_splitting_coefficient_α_eV_Å": 0, "conduction_spin_splitting_meV": 0, "conduction_spin_splitting_coefficient_α_eV_Å": 0}, "ground_state": {"method": "r²SCAN+rVV10", "program": "dft", "energy_above_hull_meV_per_atom": 257, "magnetic_order": "none"}, "notes_on_the_results": {"notes": ["Without the coupling, neither edge is a threefold level that lies clear of the other bands, so no split-off energy is given.", "The remaining notes are on the crystal's structure and ground state.", "Its volume ends 8% smaller than in the measured structure from which it began. The calculation leaves out thermal and zero-point expansion.", "In our tests on crystals of molecules, so narrow a gap in r²SCAN+rVV10 was typically 25 to 40% narrower than HSE06's, which may itself be too narrow."]}, "run_times": {"this_property": ["r²SCAN single point, 2 runs (66 atoms): 10 s (18 k-points) and 27 s (75 k-points) on 16 vCPUs (Intel Xeon).", "r²SCAN single point with band energies, 2 runs (66 atoms, 18 k-points): 9 s (bands at 15 k-points) and 29 s (bands at 87 k-points) on 16 vCPUs (Intel Xeon).", "r²SCAN+SOC single point with band energies (66 atoms, 18 k-points, with a search for the band edges over many further k-points): 33 s on 16 vCPUs (Intel Xeon).", "Together these used 29 vCPU-minutes."]}}